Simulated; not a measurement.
{"formula": "SrSeO4", "space_group": "Cmcm", "property": "effective masses", "method": {"name": "r²SCAN without spin–orbit coupling or phonons, as the bare bands' conductivity masses, averaged over each edge's carriers at 300 K", "program": "The DFT code and BoltzTraP2 26.3.1", "known_error": "We have no test on bands as narrow as its holes', whose masses depend strongly on the functional, and whose real carriers often hop as small polarons, while in our tests the electrons' masses of 12 semiconductors were 8% off HSE06's."}, "notes": ["A carrier's mass is the harmonic mean over directions.", "The distance to the next band is the least at one k-point, among the states within 0.1 eV of the edge.", "Coordinates of k are in the reciprocal axes of the conventional cell.", "The remaining notes are on the crystal's structure and ground state.", "The gap in r²SCAN is typically 20 to 30% too narrow, by our tests."], "values": {"electron_mass_mₑ": 0.59, "electron_masses_by_direction_mₑ": {"along c": 0.55, "along b": 0.59, "along a": 0.65}, "electron_density_of_states_mass_mₑ": 0.58, "effective_density_of_conduction_states_at_300_K_per_cm3": 1.1e+19, "conduction_bottom_at": "Γ", "distance_to_the_next_conduction_band_eV": 0.99, "hole_mass_mₑ": 4.5, "hole_masses_by_direction_mₑ": {"along a": 2.6, "along b": 4.8, "along c": 12}, "hole_density_of_states_mass_mₑ": 6.8, "effective_density_of_valence_states_at_300_K_per_cm3": 4.4e+20, "valence_top_at": "zone-boundary point k = (1, 0, 0)", "distance_to_the_next_valence_band_eV": 0.0}, "structure": {"cell": {"a": 7.491, "b": 6.701, "c": 7.564}, "sites": [["Sr", "4c", 0, 0.1477, 0.25], ["Se", "4c", 0, 0.6509, 0.25], ["O", "8f", 0, 0.1992, 0.5779], ["O", "8g", 0.1758, 0.5035, 0.25]], "relaxed_in": "r²SCAN", "starting_structure": "a calculated one from the Alexandria database"}, "ground_state": {"method": "r²SCAN", "program": "dft", "energy_above_hull_meV_per_atom": 15, "magnetic_order": "none"}, "notes_on_the_results": {"notes": ["The remaining notes are on the crystal's structure and ground state.", "The crystal lies 15 meV per atom above another structure of this formula, a measured one (COD 9014342) in space group P2_1/c."]}, "run_times": {"this_property": ["r²SCAN single point with band energies (12 atoms, 63 k-points, bands at 55 k-points): 10 s on 4 vCPUs (AMD EPYC).", "r²SCAN single point with band energies, 4 runs (12 atoms, 63 k-points): from 8 s (bands at 166 k-points) to 13 s (bands at 268 k-points) on 16 vCPUs (AMD EPYC), summing to 41 s.", "BoltzTraP2, band interpolation and Boltzmann transport (12 atoms, 6 bands, 449 irreducible k-points): 8 s on 4 vCPUs (Intel Xeon).", "Together these used 12 vCPU-minutes."]}}